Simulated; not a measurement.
{"formula": "CeCo2Ge2", "space_group": "I4/mmm", "property": "electric field gradients and quadrupole couplings", "method": {"name": "r²SCAN", "program": "dft", "known_error": "In our tests on 74 crystals, none a known magnet or with a U, 83 quadrupole couplings lay typically 10% from the measured ones, but small ones can be far off, and in four salts with nearly degenerate d orbitals Fe's Mössbauer splittings were mostly 1.6 to 3 times too large."}, "notes": ["The gradients are for atoms at rest. Vzz is the tensor's principal value of largest size. A coupling is the size of eQVzz/h, for the isotope's tabulated quadrupole moment Q (Stone, IAEA, INDC(NDS)-0833, 2021).", "Spin–orbit coupling is left out, which can move the gradients at and beside Ce. In our tests it moved some heavy elements' by next to nothing, and Bi's in Bi₂Se₃ by over half.", "The gradients are those of the magnetic state, whose order, uneven filling of the orbitals or slight distortion can give a site a gradient or an asymmetry that the structure's symmetry forbids. Where it makes a site's atoms differ, the largest is given. An NQR line leaves out the hyperfine field of that order, which would split it.", "The remaining notes are on the crystal's structure and ground state.", "r²SCAN leaves the 4f electron of trivalent Ce at the Fermi level, which can make an insulator a metal. A partly filled 4f shell has several states in r²SCAN, and a calculation can end in one that is up to 0.1 eV per atom above the lowest.", "r²SCAN can give a metal moments that are too large, or that the real one lacks, and can choose the wrong order."], "caution": "Some of these results are doubtful; see the notes after them.", "structure": {"cell": {"a": 4.144, "c": 9.631}, "sites": [["Ce", "2a", 0, 0, 0], ["Co", "4d", 0, 0.5, 0.25], ["Ge", "4e", 0, 0, 0.364]], "relaxed_in": "r²SCAN", "starting_structure": "a calculated one from the Materials Project"}, "values": {"sites": {"Ce": {"Vzz_1e21_V_per_m2": null}, "Co": {"Vzz_1e21_V_per_m2": -1.29, "asymmetry": 0.0, "Vzz_axis": "along c", "isotope": "59Co", "quadrupole_coupling_size_MHz": 13.1, "highest_NQR_line_MHz": 2.8}, "Ge": {"Vzz_1e21_V_per_m2": 9.13, "asymmetry": 0.0, "isotope": "73Ge", "quadrupole_coupling_size_MHz": 43.3, "highest_NQR_line_MHz": 7.21}}}, "ground_state": {"method": "r²SCAN", "program": "dft", "energy_above_hull_meV_per_atom": 0, "magnetic_order": "ferrimagnetic"}, "notes_on_the_results": {"notes": ["In 10²¹ V/m², Vzz comes out as −5.61 (asymmetry 0.00) at Ce. That isn't given as a value, since the f shell may be partly filled, and this calculation can't be relied on for which of its orbitals are filled.", "By Löwdin's projections, Co's d orbitals hold 7.92 electrons, and dxy + dx²−y² − (dxz + dyz)/2 − dz² is −0.10, with z along the axis of Vzz. These counts move charge from anions to cations, so they compare only between sites with like neighbours, and to about 0.03 electron. A positive imbalance makes Vzz more positive, but uneven p orbitals, which aren't counted, often outweigh it.", "At Ge, a coarser mesh of k-points may change the gradient by up to a quarter, or by 0.04 × 10²¹ V/m² where it is small.", "The remaining notes are on the crystal's structure and ground state.", "Learned potentials relaxed some other structures of this formula and put them higher, and DFT didn't calculate them, so one may still be lower."]}, "run_times": {"this_property": ["r²SCAN single point with electric field gradients (5 atoms, 4,800 k-points, spin-polarised): 95 s on 16 vCPUs (AMD EPYC).", "r²SCAN single point with electric field gradients (5 atoms, 2,304 k-points, spin-polarised): 3.4 min on 4 vCPUs (AMD EPYC).", "r²SCAN single point (5 atoms, 1,152 k-points, spin-polarised): 1.7 min on 4 vCPUs (AMD EPYC).", "Together these used 46 vCPU-minutes."]}}